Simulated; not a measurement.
{"formula": "CsCdNpTe3", "space_group": "Cmcm", "property": "electric field gradients and quadrupole couplings", "method": {"name": "r²SCAN+rVV10", "program": "dft", "known_error": "In our tests on 74 crystals, none a known magnet or with a U, 83 quadrupole couplings lay typically 10% from the measured ones, but small ones can be far off, and in four salts with nearly degenerate d orbitals Fe's Mössbauer splittings were mostly 1.6 to 3 times too large."}, "notes": ["The gradients are for atoms at rest. Vzz is the tensor's principal value of largest size. A coupling is the size of eQVzz/h, for the isotope's tabulated quadrupole moment Q (Stone, IAEA, INDC(NDS)-0833, 2021). A site's number counts its element's sites in the structure's order.", "Spin–orbit coupling is left out, which can move the gradients at and beside Np and Te. In our tests it moved some heavy elements' by next to nothing, and Bi's in Bi₂Se₃ by over half.", "The gradients are those of the magnetic state, whose order, uneven filling of the orbitals or slight distortion can give a site a gradient or an asymmetry that the structure's symmetry forbids. Where it makes a site's atoms differ, the largest is given. An NQR line leaves out the hyperfine field of that order, which would split it.", "The remaining notes are on the crystal's structure and ground state.", "A partly filled 5f shell has several states in r²SCAN, and a calculation can end in one that is up to 0.1 eV per atom above the lowest, with another gap and another ranking of the magnetic orders.", "The ground state's moments on neptunium are the spins alone, without the orbital moments that spin–orbit coupling brings. The real moments on neptunium, and their order, may be quite different, or they may vanish.", "With moments on an open 5f shell, the gap in r²SCAN+rVV10 was typically one to two thirds of HSE06's in our tests, both without spin–orbit coupling, which may narrow them.", "With spin–orbit coupling a gap in r²SCAN+rVV10 is usually too narrow, so it needn't be nearer the real one than the gap without.", "r²SCAN+rVV10 can choose the wrong magnetic order, or give one to a crystal that really has none."], "caution": "Some of these results are doubtful; see the notes after them.", "values": {"sites": {"Cs": {"Vzz_1e21_V_per_m2": 2.08, "asymmetry": 0.44, "Vzz_axis": "along a", "isotope": "133Cs", "quadrupole_coupling_size_MHz": 0.173, "highest_NQR_line_MHz": 0.036}, "Cd": {"Vzz_1e21_V_per_m2": -5.65, "asymmetry": 0.3}, "Np": {"Vzz_1e21_V_per_m2": null}, "Te1": {"Vzz_1e21_V_per_m2": -17.5, "asymmetry": 0.96}, "Te2": {"Vzz_1e21_V_per_m2": 25.9, "asymmetry": 0.01}}}, "structure": {"cell": {"a": 4.597, "b": 16.638, "c": 11.987}, "sites": [["Cs", "4c", 0, 0.2526, 0.25], ["Cd", "4c", 0, 0.5403, 0.25], ["Np", "4a", 0, 0, 0], ["Te", "4c", 0, 0.9351, 0.25], ["Te", "8f", 0, 0.3728, 0.5503]], "relaxed_in": "r²SCAN+rVV10", "starting_structure": "a calculated one from the Open Quantum Materials Database"}, "ground_state": {"method": "r²SCAN+rVV10", "program": "dft", "energy_above_hull_meV_per_atom": 0, "magnetic_order": "ferromagnetic", "kind_of_order_is_decided_in_this_method": false}, "notes_on_the_results": {"notes": ["In 10²¹ V/m², Vzz comes out as +11.7 (asymmetry 0.36) at Np. That isn't given as a value, since the f shell may be partly filled, and this calculation can't be relied on for which of its orbitals are filled.", "Where the asymmetry is near 1, Vzz's sign and axis say little.", "The remaining notes are on the crystal's structure and ground state.", "The magnetic order is undecided, since the lowest states are too close to rank with confidence.", "The gap depends on the order: in r²SCAN+rVV10 and on the same k-points, another state, with opposed spins and no net moment, has a gap that is 0.08 eV wider."]}, "run_times": {"this_property": ["r²SCAN+rVV10 single point with electric field gradients (12 atoms, 96 k-points, spin-polarised): 1.9 min on 16 vCPUs (Intel Xeon)."]}}